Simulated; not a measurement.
{"formula": "SrLaZn10", "space_group": "Pmmm", "property": "electric field gradients and quadrupole couplings", "method": {"name": "r²SCAN", "program": "dft", "known_error": "In our tests on 74 crystals, 83 quadrupole couplings of various elements lay typically 10% from the measured ones, and within 25% four times in five, though small ones can be far off."}, "notes": ["The gradients are for atoms at rest. Vzz is the tensor's principal value of largest size. A coupling is the size of eQVzz/h, for the isotope's tabulated quadrupole moment Q (Stone, IAEA, INDC(NDS)-0833, 2021). A site's number counts its element's sites in the structure's order."], "caution": "Some of these results are doubtful; see the notes after them.", "values": {"sites": {"Sr": {"Vzz_1e21_V_per_m2": 1.3, "asymmetry": 0.43, "isotope": "87Sr", "quadrupole_coupling_size_MHz": 9.56, "highest_NQR_line_MHz": 1.57}, "La": {"Vzz_1e21_V_per_m2": 1.19, "asymmetry": 0.51, "Vzz_axis": "along b", "isotope": "139La", "quadrupole_coupling_size_MHz": 5.91, "highest_NQR_line_MHz": 1.23}, "Zn1": {"Vzz_1e21_V_per_m2": 1.68, "asymmetry": 0.78, "isotope": "67Zn", "quadrupole_coupling_size_MHz": 4.96, "highest_NQR_line_MHz": 1.36}, "Zn2": {"Vzz_1e21_V_per_m2": -2.37, "asymmetry": 0.53, "isotope": "67Zn", "quadrupole_coupling_size_MHz": 7.0, "highest_NQR_line_MHz": 2.0}, "Zn3": {"Vzz_1e21_V_per_m2": -3.76, "asymmetry": 0.45, "isotope": "67Zn", "quadrupole_coupling_size_MHz": 11.1, "highest_NQR_line_MHz": 3.21}, "Zn4": {"Vzz_1e21_V_per_m2": -3.65, "asymmetry": 0.48, "isotope": "67Zn", "quadrupole_coupling_size_MHz": 10.8, "highest_NQR_line_MHz": 3.1}, "Zn5": {"Vzz_1e21_V_per_m2": -1.23, "asymmetry": 0.95, "isotope": "67Zn", "quadrupole_coupling_size_MHz": 3.63, "highest_NQR_line_MHz": 0.967}}}, "structure": {"cell": {"a": 4.202, "b": 5.459, "c": 9.427}, "sites": [["Sr", "1a", 0, 0, 0], ["La", "1g", 0, 0.5, 0.5], ["Zn", "1d", 0.5, 0, 0.5], ["Zn", "1f", 0.5, 0.5, 0], ["Zn", "2q", 0, 0, 0.3311], ["Zn", "2r", 0, 0.5, 0.1643], ["Zn", "4v", 0.5, 0.2544, 0.2554]], "relaxed_in": "r²SCAN", "starting_structure": "a calculated one from the Alexandria database"}, "ground_state": {"method": "r²SCAN", "program": "dft", "energy_above_hull_meV_per_atom": 10, "magnetic_order": "none"}, "notes_on_the_results": {"notes": ["At La, a coarser mesh of k-points changes the gradient by 19%.", "At Sr, Zn1, Zn2, Zn3, Zn4 and Zn5, a coarser mesh of k-points may change the gradient by up to a quarter, or by 0.04 × 10²¹ V/m² where it is small.", "Where the asymmetry is near 1, Vzz's sign and axis say little."]}, "run_times": {"this_property": ["r²SCAN single point with electric field gradients, 2 runs (12 atoms): 16 s (432 k-points) and 22 s (880 k-points) on 16 vCPUs (AMD EPYC)."]}}